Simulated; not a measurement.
{"series": "Capture at the levels of Ag_Ga in zinc-blende GaAs", "what_changes": "the charge", "about": "These values are gathered from the members' own records, and the series may have further members that aren't given here. A pair of members is compared in the methods that have both. The methods disagree on it if two put it in opposite orders, each by more than any stated margin, and it's otherwise too close to tell if one is within that margin. Signs are counted likewise. A percentage is null where the mean size is within the margin. Agreement between methods doesn't show that they're right.", "quantities": [{"quantity": "the level above the valence band, in eV", "methods_and_checks": ["DFT, in supercells of 120 to 224 sites, with the screened hybrid HSE06, r²SCAN with 1/ε∞ of exact exchange (DD-r²SCAN), the middle-range hybrid HISS and plain r²SCAN. Each has its own band edges and its own curves, along the line between the two charges' minima. A small v is a vacancy. HSE06's levels passed their lab check, missing 55 measured ones, mostly in Si, Ge and GaN, by 0.13 eV on average (10% of the gap), while HISS's and r²SCAN's failed it. HSE06's differences within a host missed by 0.14 eV, nearly their own mean size, its only three in oxides were about 0.4 eV too shallow, and no gate oxide or silicon nitride was checked."], "members": [{"member": "(0/-1)", "HSE06": 0.31, "DD-r²SCAN": 0.35, "r²SCAN": 0.23}, {"member": "(-1/-2)", "HSE06": 0.58, "DD-r²SCAN": 0.62, "HISS": 0.67, "r²SCAN": 0.48}]}, {"quantity": "the mean of the two charges' relaxation energies, in eV", "methods_and_checks": ["DFT, in supercells of 120 to 224 sites, with the screened hybrid HSE06, r²SCAN with 1/ε∞ of exact exchange (DD-r²SCAN), the middle-range hybrid HISS and plain r²SCAN. Each has its own band edges and its own curves, along the line between the two charges' minima. A small v is a vacancy. These missed their lab check: 20 in HSE06, mostly in GaN, were too large by 0.17 eV on average (53% of their mean), as an offset and not a factor, though changes within a host were good to 28%."], "members": [{"member": "(0/-1)"}, {"member": "(-1/-2)"}]}, {"quantity": "the classical barrier to capturing an electron, in eV, where the level is in the gap and the curves give one under 2.5", "methods_and_checks": ["DFT, in supercells of 120 to 224 sites, with the screened hybrid HSE06, r²SCAN with 1/ε∞ of exact exchange (DD-r²SCAN), the middle-range hybrid HISS and plain r²SCAN. Each has its own band edges and its own curves, along the line between the two charges' minima. A small v is a vacancy. These missed their lab check: half of 16 in HSE06 were 0.12 to 2.3 eV where the measured activation energy is under 0.09, so a high one doesn't show that the real capture is slow."], "members": [{"member": "(0/-1)", "note": "HSE06's, DD-r²SCAN's and HISS's rest on an extended curve."}, {"member": "(-1/-2)"}]}, {"quantity": "the classical barrier to capturing a hole, in eV, where the level is in the gap and the curves give one under 2.5", "methods_and_checks": ["DFT, in supercells of 120 to 224 sites, with the screened hybrid HSE06, r²SCAN with 1/ε∞ of exact exchange (DD-r²SCAN), the middle-range hybrid HISS and plain r²SCAN. Each has its own band edges and its own curves, along the line between the two charges' minima. A small v is a vacancy. These missed their lab check: half of 16 in HSE06 were 0.12 to 2.3 eV where the measured activation energy is under 0.09, so a high one doesn't show that the real capture is slow."], "members": [{"member": "(0/-1)", "note": "HSE06's, DD-r²SCAN's, HISS's and r²SCAN's rest on an extended curve."}, {"member": "(-1/-2)", "note": "HSE06's, DD-r²SCAN's, HISS's and r²SCAN's rest on an extended curve."}]}]}